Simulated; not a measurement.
{"material": "amorphous Al₅₀Hf₅₀ oxynitride with 50% N", "nominal_atomic_percent": {"Al": 20.83, "Hf": 20.83, "N": 29.17, "O": 29.17}, "how_its_cells_were_made": "The learned potential PET-MAD-S 1.6 cooled 6 melts of about 96 atoms (starting temperature 4100 to 4500 K) at 89 to 99 K/ps, with its pressure corrected to DFT's, to 45% of their starting temperature, and then to 300 K in a few ps. VASP, in r²SCAN+rVV10 without spin, then relaxed each glass's atoms and volume at 0 K. Springs kept the hot anions from pairing. So fast a quench leaves more disorder than a real glass has, and the composition may really crystallise or unmix.", "cell": "Number 2 of 6. One cell's values scatter about the glass's.", "atoms_in_the_cell": {"Al": 20, "Hf": 20, "N": 28, "O": 28}, "structure": {"method": "A learned potential's quench, last relaxed in r²SCAN+rVV10 by our DFT code.", "cubic_cell_side_angstrom": 10.575, "positions_angstrom": {"Al": [[7.22, 6.95, 2.66], [4.85, 2.74, 3.15], [7.7, 2.38, 2.93], [5.87, 8.77, 0.09], [0.74, 7.81, 6.8], [3.3, 5.7, 4.31], [2.93, 7.96, 9.41], [9.48, 9.54, 6.16], [6.64, 9.43, 7.5], [6.36, 4.8, 3.93], [10.32, 3.88, 2.83], [2.9, 0.4, 8.92], [1.12, 1.52, 6.33], [8.19, 9.99, 9.93], [9.85, 7.43, 0.6], [0.78, 4.8, 5.7], [10.02, 0.68, 3.91], [8.84, 7.6, 8.58], [3.62, 3.51, 5.67], [5.06, 6.1, 0.68]], "Hf": [[3.3, 0.55, 3.83], [3.68, 8.52, 6.07], [5.85, 6.66, 8.4], [0.22, 10.42, 9.15], [1.27, 9.79, 1.24], [2.1, 2.56, 0.74], [5.15, 1.23, 0.71], [0.9, 8.14, 3.83], [4.48, 8.42, 2.86], [4.6, 3.57, 9.2], [2.09, 5.87, 1.32], [4.69, 1.19, 6.49], [8.57, 9.58, 2.11], [6.64, 10.37, 4.5], [7.28, 3.9, 0.59], [8.75, 6.28, 5.55], [9.2, 2.95, 5.48], [2.22, 5.5, 8.04], [7.69, 2.26, 8.44], [9.85, 4.7, 8.67]], "N": [[6.24, 2.55, 9.84], [0.28, 5.97, 7.13], [8.45, 3.67, 7.2], [1.11, 4.16, 1.66], [2.74, 1.71, 5.44], [9.85, 7.94, 5.19], [9.67, 9.3, 0.21], [2.57, 4.98, 5.88], [10.07, 0.71, 5.76], [1.75, 8.83, 5.53], [3.55, 1.8, 2.15], [2.64, 9.35, 2.76], [8.19, 0.69, 3.41], [4.62, 9.68, 4.65], [10.08, 8.86, 7.83], [7.15, 6.35, 4.39], [7.22, 8.69, 9.11], [4.53, 2.99, 7.22], [9.93, 4.77, 4.53], [4.54, 4.27, 4.12], [10.47, 9.81, 2.91], [3.61, 1.82, 9.9], [0.87, 1.05, 0.45], [4.69, 7.59, 9.84], [6.22, 2.55, 1.91], [9.41, 6.35, 9.81], [5.32, 1.47, 4.45], [2.07, 9.52, 9.79]], "O": [[1.82, 6.29, 3.48], [6.51, 5.26, 2.08], [8.74, 3.39, 9.82], [8.87, 0.7, 8.95], [4.15, 7.19, 4.58], [6.11, 7.54, 1.35], [3.9, 6.6, 2.0], [5.48, 8.16, 7.09], [7.68, 9.54, 6.06], [7.45, 3.39, 4.37], [3.79, 4.64, 0.32], [6.23, 5.3, 10.01], [2.5, 7.58, 7.67], [4.77, 9.83, 1.08], [3.84, 10.26, 7.58], [8.75, 3.5, 2.0], [7.12, 10.39, 0.66], [0.48, 3.17, 6.4], [6.46, 0.66, 7.47], [7.86, 6.61, 7.45], [4.32, 5.45, 8.11], [10.47, 2.33, 3.67], [2.08, 6.5, 9.91], [6.83, 8.9, 3.17], [8.77, 7.49, 2.03], [1.44, 0.96, 7.99], [0.84, 7.56, 1.44], [1.18, 4.1, 9.04]]}}, "density": {"method": "The volume that VASP's r²SCAN+rVV10 gave after the learned potential's quench.", "known_error": "It was 4% from the measured density (root mean square) in 45 oxide glasses and dense films.", "g_per_cm3": 6.95}, "thermal_conductivity": {"method": "Calculated by the harmonic theory of Allen and Feldman, in r²SCAN+rVV10 without spin, by our plane-wave PAW DFT code. That relaxed the cell's atoms again at its volume, to 0.003 eV/Å, and found its force constants by perturbation theory, at 500 eV and Γ. They were interpolated to 4×4×4 wavevectors, with the long-ranged forces of the Born charges. A mode's diffusivity sums its couplings to the others by the heat flux, and we gave that sum's delta function a Gaussian's standard deviation of 1.4 meV, which is four spacings of the lower half of the modes. The modes have Bose–Einstein statistics, and the structure is frozen at every temperature. Anharmonicity, the long free paths of sound waves, any electrons' heat and a film's interfaces are left out.", "known_error": "It usually reads low, and it failed its check on films. For about 55 bulk oxide glasses at room temperature, it gave a median 0.8 of the measured value, and 0.65 to 1.1 for eight in ten. About a quarter of those were measured as diffusivities, which we multiplied by our own heat capacities. For 19 oxide and nitride films the median was 0.8 too, but that range was 0.5 to 1.6, and it predicted the changes between one laboratory's films no better than assuming none. In–Zn and In–Ga–Zn oxides read 0.45 to 0.75, and no oxide of Hf or Zr could be checked. Other temperatures are nearly unchecked, and the cold values can be much lower still, as Si₃N₄'s was at 100 K.", "at_300_k_w_per_m_k": 0.739, "along_x_y_and_z_at_300_k_w_per_m_k": [0.772, 0.736, 0.71], "by_temperature_w_per_m_k": {"100 K": 0.32, "150 K": 0.46, "200 K": 0.578, "250 K": 0.67, "300 K": 0.739, "400 K": 0.832, "500 K": 0.886, "600 K": 0.919}}, "dielectric_response": {"method": "Perturbation theory in r²SCAN+rVV10 by our DFT code, on a shifted 2×2×2 mesh, with the ions' part from the harmonic modes at Γ. One soft mode can dominate that part in a cell.", "known_error": "These weren't themselves checked against measurements. In 356 oxide cells both constants were a median 2% above those of a method in VASP, whose static constant erred by about 25% against measured oxides. That one was 1.6 to 1.8 times too high for five of nine films with much La or Zr, and only 0.4 to 0.6 of the four highest measured constants, those of Nb₂O₅, SrTa₂O₆, LaLuO₃ and a bismuth borate.", "electronic_dielectric_constant": 4.77, "static_dielectric_constant": 15.7, "mean_born_charges_e": {"Al": 2.77, "Hf": 4.59, "N": -2.85, "O": -2.41}}, "run_times": ["r²SCAN+rVV10 relaxation, perturbation theory with a field and Allen–Feldman sums in our DFT code (96 atoms): 536 s on 16 vCPUs (AMD EPYC)."]}